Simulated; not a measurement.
{"formula": "VMo2", "space_group": "C2/m", "property": "Bader charges", "method": {"name": "r²SCAN, with Bader's analysis of the density", "program": "our DFT code", "known_error": "In our tests on over 100 crystals, our DFT code's and VASP's mean charges of an element differed by 0.01 e in the median, and by about 0.3 e at most, in perchlorates, where our DFT code's match a calculation with all the electrons."}, "notes": ["A Bader charge is not an oxidation state: in a salt it's usually smaller, and in an alloy it also counts how the atoms share the space.", "Our own script averages the atoms' charges, and gives any maximum of the density on a bond between two like atoms of a non-metal or metalloid to those atoms.", "Electrons between the atoms, as in an electride, count as an atom's unless the density has a maximum there."], "caution": "The crystal's structure or ground state is in some doubt; see the notes after the results.", "structure": {"cell": {"a": 9.28, "b": 4.362, "c": 5.341, "beta": 124.88}, "sites": [["V", "4i", 0.1678, 0, 0.2546], ["Mo", "4i", 0.1666, 0, 0.7497], ["Mo", "4i", 0.4999, 0, 0.7527]], "relaxed_in": "r²SCAN", "starting_structure": "a calculated one from the Alexandria database"}, "values": {"mean_charges_e": {"V": 0.68, "Mo": -0.34}, "mean_basin_volumes_Å3": {"V": 10.9, "Mo": 16.7}}, "ground_state": {"method": "r²SCAN", "program": "our DFT code", "energy_above_hull_meV_per_atom": 8, "magnetic_order": "none"}, "notes_on_the_results": {"notes": ["The remaining notes are on the crystal's structure and ground state.", "The crystal lies 8 meV per atom above another structure of this formula, one from Alexandria in space group I4/mmm."]}, "run_times": {"this_property": ["Our DFT code, r²SCAN single point with Bader charges (6 atoms, 972 k-points): 65 s on 4 vCPUs (Intel Xeon)."]}}